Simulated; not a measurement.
{"formula": "Nb14IrGa", "space_group": "Cmmm", "property": "relaxed structure and formation energy", "method": {"name": "r²SCAN", "program": "dft", "known_error": "On alloys and other crystals with few anions or none in our tests, it missed measured formation enthalpies by 0.05 eV per atom and volumes by 1.5% on average. Its competing phases and elements may have used any of our builds. Put on one zero, their energies agreed within 0.13 meV per atom in nine of ten, but about one magnetic run in fifty ended in another state."}, "notes": ["A learned potential took the relaxation's first steps, and DFT finished it. No distortion of lower symmetry was looked for, except any that an order of spins or orbitals brings, so the crystal may be unstable against one.", "The values with spin–orbit coupling rest on a further run, with no atom moved. All the others leave it out.", "The hull is built from a list of measured and predicted phases of these elements, in the same method. Most of those were relaxed by a learned potential and then loosely by DFT, which in a few left the potential's cell as it was.", "In our tests the cohesive energies of 22 transition metals missed by 0.4 eV per atom on average, and a compound carries its elements' errors in proportion.", "The states at the Fermi level are averaged over about 0.1 eV.", "A label such as Nb1 counts that element's sites, in the structure's order.", "The formation energy is relative to bcc Nb, fcc Ir and α-Ga.", "Our list of phases has no other structure of this formula, so none was compared."], "structure": {"cell": {"a": 6.686, "b": 9.141, "c": 9.18}, "sites": [["Nb", "2a", 0, 0, 0], ["Nb", "2b", 0.5, 0, 0], ["Nb", "4e", 0.25, 0.25, 0], ["Nb", "4f", 0.25, 0.25, 0.5], ["Nb", "8n", 0, 0.2454, 0.2579], ["Nb", "8o", 0.2578, 0, 0.2551], ["Ir", "2c", 0.5, 0, 0.5], ["Ga", "2d", 0, 0, 0.5]], "relaxed_in": "r²SCAN", "before_relaxation": {"source": "a calculated one from the Alexandria database", "space_group": "Cmmm", "cell": {"a": 6.726, "b": 9.226, "c": 9.212}, "sites": [["Nb", "2a", 0, 0, 0], ["Nb", "2b", 0.5, 0, 0], ["Nb", "4e", 0.25, 0.25, 0], ["Nb", "4f", 0.25, 0.25, 0.5], ["Nb", "8n", 0, 0.2455, 0.257], ["Nb", "8o", 0.2579, 0, 0.2545], ["Ir", "2c", 0.5, 0, 0.5], ["Ga", "2d", 0, 0, 0.5]]}}, "values": {"formation_energy_eV_per_atom": -0.15, "energy_above_hull_meV_per_atom": 45, "cohesive_energy_eV_per_atom": 6.4, "band_gap_eV": 0.0, "states_at_fermi_level_per_eV_per_atom": 0.81, "unenhanced_sommerfeld_coefficient_mJ_per_K2_per_mol_of_atoms": 1.92, "density_g_per_cm3": 9.25, "volume_Å3_per_atom": 17.53, "magnetic_order": "none", "formation_energy_with_spin_orbit_eV_per_atom": -0.152, "band_gap_with_spin_orbit_eV": 0.0, "states_at_fermi_level_with_spin_orbit_per_eV_per_atom": 0.82, "dimensions_of_bonding": 3, "is_polar": false, "nearest_neighbours_Å": {"Nb–Ir": 2.77, "Nb–Nb": 2.78, "Nb–Ga": 2.83}, "neighbours": {"Nb1, Nb2 and Nb3": "14 Nb (8 at 2.83 to 2.91 and 6 at 3.26 to 3.34 Å)", "Nb4": "10 Nb (4 at 2.78, 4 at 3.21 and 2 at 3.34 Å), 2 Ir at 2.83 Å and 2 Ga at 2.83 Å", "Nb5": "12 Nb (8 at 2.78 to 2.90 and 4 at 3.26 to 3.34 Å), 1 Ga at 3.16 Å and 1 Ir at 3.22 Å", "Nb6": "1 Ir at 2.77 Å, 12 Nb at 2.83 to 3.45 Å and 1 Ga at 2.83 Å", "Ir": "12 Nb (4 at 2.77, 4 at 2.83 and 4 at 3.22 Å)", "Ga": "12 Nb (8 at 2.83 and 4 at 3.16 Å)"}, "shortest_distances_of_other_pairs_Å": {"Ir–Ga": 3.34}, "lowest_mixture_of_other_formulas": [{"formula": "Nb15Ir", "space_group": "Pm-3m", "share_of_atoms": 0.792, "formation_energy_eV_per_atom": -0.126, "structure_is_from": "our own calculations"}, {"formula": "Nb3Ga2", "space_group": "P4/mbm", "share_of_atoms": 0.156, "formation_energy_eV_per_atom": -0.449, "structure_is_from": "the Materials Project"}, {"formula": "Nb3Ir", "space_group": "Pm-3n", "share_of_atoms": 0.052, "formation_energy_eV_per_atom": -0.487, "structure_is_from": "the Materials Project"}], "energy_above_that_mixture_meV_per_atom": 45}, "notes_on_the_results": {"notes": ["No lower state came from starting with parallel or opposed spins."]}, "run_times": {"relaxation_and_ground_state": ["The learned potential PET-MAD, first guess at the structure, which DFT may not use (16 atoms): 11 s on 4 vCPUs (AMD EPYC).", "r²SCAN single point, 3 runs (16 atoms): from 26 s (144 k-points, light settings) to 36 s (32 k-points, spin-polarised) on 4 vCPUs (Intel Xeon), summing to 90 s.", "r²SCAN single point, 10 runs: from 8 s (16 atoms, 144 k-points, spin-polarised, light settings) to 46 s (32 atoms, 64 k-points, spin-polarised, light settings) on 16 vCPUs, summing to 3.9 min.", "r²SCAN relaxation, 2 runs (16 atoms): 20 s (144 k-points, 6 steps) and 43 s (768 k-points, 5 steps) on 16 vCPUs (Intel Xeon).", "r²SCAN single point with band energies (16 atoms, 144 k-points, bands at 140 k-points): 25 s on 16 vCPUs (Intel Xeon).", "r²SCAN single point with density of states (16 atoms, 108 k-points, 864-point k-mesh for the density of states): 24 s on 16 vCPUs (Intel Xeon).", "r²SCAN+SOC single point with density of states (16 atoms, 108 k-points, 864-point k-mesh for the density of states): 85 s on 16 vCPUs (Intel Xeon).", "Together these used 2.0 vCPU-hours."]}}